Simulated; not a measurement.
{"formula": "LiCl", "space_group": "Fm-3m", "property": "the elastic constants, and the bulk, shear and Young's moduli", "method": {"name": "small strains, starting from the crystal as relaxed in LAK", "program": "VASP 6.6.1", "run_in": "LAK", "as_run": ["VASP left the PAW compensation charge out of the functional (LNOAUGXC), except in each run's rough start in PBEsol.", "VASP strained the relaxed crystal, in LAK."], "in_general": "The cell is strained slightly along each independent direction, its atoms are relaxed, and the elastic constants are read from the stresses, in the ground state's own method and magnetic order. The moduli are Hill's means for a dense polycrystal at 0 K. They say how a perfect crystal gives at first, and nothing of when it yields or breaks. Our DFT code, VASP or ABINIT gives the forces and stresses, and our own scripts fit the constants to them. Outside our DFT code they also relax the atoms, and they correct VASP's stress for its cutoff."}, "notes": ["VASP strained the relaxed crystal, in LAK."], "values": {"bulk_modulus_in_GPa": 36, "shear_modulus_in_GPa": 23, "Young's_modulus_in_GPa": 56}, "structure": {"cell": {"a": 5.139}, "sites": [["Li", "4a", 0, 0, 0], ["Cl", "4b", 0.5, 0.5, 0.5]], "relaxed_in": "LAK", "starting_structure": "a measured one from the Crystallography Open Database"}, "notes_on_the_results": {"notes": ["Elastic constants in GPa (atoms relaxed under strains of about 1%): C₁₁ = 57.8, C₁₂ = 24.6, C₄₄ = 27.8.", "A polycrystal, by Hill's mean: bulk modulus 35.7 GPa, shear modulus 22.6 GPa, Young's modulus 56.0 GPa, Poisson's ratio 0.24.", "VASP left the PAW compensation charge out of the functional (LNOAUGXC), except in each run's rough start in PBEsol. The crystal was first relaxed again with that setting, which made its volume 0.3% smaller. This calculation doesn't test the error that LNOAUGXC itself brings.", "Each strained cell's stress is from a further run on its relaxed atoms, which was restarted until that stress changed by under 0.004 GPa."]}, "run_times": {"this_calculation": ["VASP, LAK single point for the elastic constants, 4 runs (2 atoms): from 70 s (5×5×5 k-mesh, light settings) to 1.8 min (8×8×8 k-mesh, restarted until its stress was steady) on 4 vCPUs, summing to 6.5 min.", "The learned potential PET-OMat, finite-difference Hessian to precondition DFT's relaxation for the elastic constants, 3 runs (2 atoms): 1 to 12 s each on 4 vCPUs (AMD EPYC), summing to 15 s.", "VASP, LAK relaxation for the elastic constants (2 atoms, 5×5×5 k-mesh, 3 steps): 3.6 min on 4 vCPUs (AMD EPYC).", "VASP, LAK relaxation in a fixed cell for the elastic constants, 2 runs (2 atoms, 8×8×8 k-mesh, 1 step): 93 s to 1.7 min each on 4 vCPUs (AMD EPYC).", "Together these used 54 vCPU-minutes."]}}